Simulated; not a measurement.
{"formula": "BaSe", "space_group": "Fm-3m", "property": "the optical frequencies, with the atoms that move in each", "method": {"name": "lattice dynamics at Γ, starting from the crystal as relaxed in HSEsol", "program": "our DFT code", "run_in": "HSEsol", "as_run": ["Our DFT code calculated the vibrations at Γ by perturbation theory in HSEsol, for the relaxed crystal."], "in_general": "The harmonic frequencies at the zone centre of the primitive cell are calculated in the ground state's own method and magnetic order, for a metal or an insulator. They leave out the longitudinal shift, anharmonicity and the rest of the zone, so they can't show that a crystal is stable. Against 15 or more crystals' measurements, r²SCAN's and HSE06's highest frequency was typically 2 or 3% off, more if soft. Our DFT code gives the force constants, or VASP the forces on displaced atoms, from which our own scripts take them. The scripts impose the crystal's symmetry and the acoustic sum rule, and find the modes."}, "notes": ["Our DFT code calculated the vibrations at Γ by perturbation theory in HSEsol, for the relaxed crystal."], "structure": {"cell": {"a": 6.564}, "sites": [["Ba", "4a", 0, 0, 0], ["Se", "4b", 0.5, 0.5, 0.5]], "relaxed_in": "HSEsol", "starting_structure": "a measured one from the Crystallography Open Database"}, "values": {"lowest_optical_vibration_at_Γ_in_cm⁻¹": 110, "highest_vibration_at_Γ_without_the_longitudinal_shift_in_cm⁻¹": 110}, "notes_on_the_results": {"notes": ["Optical vibrations at Γ in cm⁻¹: 110 (×3). Its kinetic energy is 63% Se and 37% Ba. In a polar crystal these are the transverse frequencies.", "Each element's frequency in cm⁻¹, if one of its atoms moved in every primitive cell, all in step, with the other atoms held, as a root mean square over sites and directions: Ba 66 and Se 88. The root mean square of all the frequencies at Γ, with the three acoustic ones as zero, is 78 cm⁻¹."]}, "run_times": {"this_calculation": ["Our DFT code, HSEsol DFPT Γ-point phonons with their ground state (2 atoms, 6×6×6 k-mesh): 30 s on 16 vCPUs (Intel Xeon)."]}}